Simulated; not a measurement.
{"formula": "CuCd2InS4", "space_group": "I-42m", "property": "elastic stiffness", "method": {"name": "r²SCAN, from the stresses under strains of about 1% with the atoms relaxed, at 0 K", "program": "dft", "known_error": "In our tests of r²SCAN on semiconductors and insulators without moments, the bulk modulus was typically 6% from the measured one (167 crystals), and the shear modulus 4%, mostly too high (57)."}, "notes": ["The constants are the independent ones, in Voigt's notation, with x along a and y in the plane of a and b.", "The first three moduli are a polycrystal's, as Hill's means of Reuss's and Voigt's bounds, and they give the sound speeds and the Debye temperature. The hydrostatic bulk modulus is a single crystal's, in the limit of zero pressure. The minimum conductivity is Cahill's estimate of what vibrations alone would carry in the same solid fully disordered, at high temperature, and isn't the crystal's.", "An elastically stable crystal can still have unstable vibrations.", "The remaining notes are on the crystal's structure and ground state.", "r²SCAN puts Cu's and Ag's filled d levels too high, so such a compound's gap is typically 0.6 to 1.1 eV too narrow, and can close."], "structure": {"cell": {"a": 5.679, "c": 11.519}, "sites": [["Cu", "2a", 0, 0, 0], ["Cd", "4d", 0, 0.5, 0.25], ["In", "2b", 0, 0, 0.5], ["S", "8i", 0.2372, 0.2372, 0.1152]], "relaxed_in": "r²SCAN", "starting_structure": "a calculated one, made by putting other elements into a structure from the Materials Project or the Crystallography Open Database and relaxing it with the learned potential PET-OMat"}, "values": {"bulk_modulus_GPa": 66.2, "shear_modulus_GPa": 21.2, "young_modulus_GPa": 57.5, "poisson_ratio": 0.36, "elastically_stable": true, "elastic_constants_GPa": {"C11": 80.5, "C12": 57.5, "C13": 58.6, "C33": 85.7, "C44": 30.7, "C66": 31.9}, "density_g_per_cm3": 4.75, "hydrostatic_bulk_modulus_GPa": 66.1, "bulk_modulus_bounds_GPa": [66.1, 66.2], "shear_modulus_bounds_GPa": [19.0, 23.5], "universal_anisotropy_index": 1.2, "bulk_over_shear_modulus": 3.12, "young_moduli_along_x_y_z_GPa": [32.9, 32.9, 35.9], "linear_compressibilities_along_x_y_z_per_TPa": [5.47, 5.47, 4.19], "longitudinal_sound_speed_km_per_s": 4.46, "transverse_sound_speed_km_per_s": 2.11, "mean_sound_speed_km_per_s": 2.38, "debye_temperature_K": 248, "minimum_lattice_thermal_conductivity_W_per_m_K": 0.59}, "ground_state": {"method": "r²SCAN", "program": "dft", "energy_above_hull_meV_per_atom": 11, "magnetic_order": "none"}, "run_times": {"this_property": ["r²SCAN relaxation in a fixed cell for the elastic constants, 5 runs (8 atoms, 288 k-points): from 11 s (1 step) to 55 s (6 steps) on 16 vCPUs, summing to 2.6 min."]}}